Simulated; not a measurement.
{"material": "amorphous SiO₂/largely crystalline HfO₂ with an oxide layer of 50% Ac and 50% P", "family": "dipole layers between amorphous silica and largely crystalline hafnia", "design": {"dopant": "P", "codopant": "Ac", "share": 50}, "added_cations_1e14_per_cm2": {"Ac": 3.63, "P": 3.63}, "method": "Learned potentials made this structure. NEP89 quenched the two films, and PET-MAD relaxed them, and then, with every mass set to 25 u, melted the middle of the stack at 5000 K, held it at 3200 K for 4.5 ps, cooled it to 1400 K in 9 ps and then to 100 K, and relaxed it. r²SCAN at 500 eV (PAW, Γ point, dipole correction) then relaxed it for up to 12 steps, towards 0.12 eV/Å. Atoms tagged 0 stayed where the potentials put them, and those tagged 2 moved as one body. The undoped stacks' and crystalline oxides' values were calculated beforehand in the DFT code, with the same PAW files. A threshold shift is the vacuum step of a blank, which is the same stack with a layer of HfO₂, less this stack's. In trials with P alone, no chain of bonds joined the silica to the hafnia in 3 of 16 cells. The shift of such a cell is that of two separate faces with the oxide between them, and not of a bonded gate stack.", "check_against_measurements": "This method missed its check: for six elements, differences between mean shifts were 0.32 V off, where 0.25 was allowed and predicting no change gives 0.44. That supports a large change's direction, and not its size. The other quantities are unchecked. No measured shift was compared for Ac. No measured shift was compared for P.", "limits": "There is no silicon channel, gate metal or fixed charge, and the layer was put at the interface by hand. The potentials have no explicit long-range electrostatics. PET-MAD's energies favour large dipoles more than r²SCAN's do, so it probably exaggerates differences between layers. The slab's free faces can set its gap. The melt's height is fixed by an assumed volume for each oxide, which the added thickness mostly repeats.", "note": "This is one small glass. Its step scatters from glass to glass by 0.6 to 1.2 V, depending on the layer, so only the mean of many is a prediction. A state's shares are as the DFT code divides it among the atoms, and another division would give other shares.", "zero_of_the_shifts": "The blank only adds HfO₂ to HfO₂, which should shift nothing, yet its vacuum step lies 0.26 ± 0.05 V from that of the stack with no layer, for an unknown cause. So the zero of these shifts is unsure by about that much, and those from the blank were mostly more negative than the measured ones.", "threshold_shift_of_all_cells_V": {"mean": -0.328, "standard_error": 0.091, "cells": 127, "mean_from_the_stack_with_no_layer": -0.067}, "r2SCAN": {"vacuum_step_hafnia_less_silica_eV": -1.41, "slab_gap_eV": 3.171, "highest_filled_state_shares": {"O": 0.96, "Si": 0.0, "Hf": 0.0, "Ac": 0.02, "P": 0.02}, "lowest_empty_state_shares": {"O": 0.39, "Si": 0.0, "Hf": 0.61, "Ac": 0.0, "P": 0.0}, "threshold_shift_V": 0.144, "largest_force_left_eV_per_angstrom": 0.087, "dopants": {"Ac": {"effective_coordination_number": 5.89, "oxygen_bond_angstrom": 2.55, "share_of_its_oxygens_on_Si": 0.18, "share_of_its_oxygens_on_Hf": 0.5}, "P": {"effective_coordination_number": 3.86, "oxygen_bond_angstrom": 1.538, "share_of_its_oxygens_on_Si": 0.07, "share_of_its_oxygens_on_Hf": 0.33}}, "Si_O_Si_bridges": 47, "oxygens_on_one_Si": 3, "O_O_bonds": 0}, "structure_from_the_learned_potentials": {"cell_angstrom": [10.5, 10.5, 30.0], "elements": "O O Si O O O O O O Si Si O Si Si Si O O O Si O O O Si O O O Si Si O O Si O O O Si O Si O O Si O O O O O Si O Si O Si Si O O Si Si Si O O O O O Si O O O O Si Si O O O O Hf O O Hf Hf O O Hf O O O Hf O O O O O O O O O Hf O O O Hf Hf O O Hf O Hf O O Hf O Hf O Hf O O O Hf O Hf Hf O O O O O Hf Hf O Hf Hf Hf Hf O O O O O O Hf O O O O Hf O O Ac O P P O O O Ac P O Ac P O O O O Ac O O O O O O O", "tags": "011110111000001011111011111000010110111000100010011000110110111011010101211221211111222112112222112221111222212121111222221121121111112211222222111111111111111111111111", "positions_angstrom": [[4.499, 5.243, 7.999], [1.826, 2.507, 9.782], [5.492, 4.016, 11.856], [5.394, 6.923, 12.39], [3.583, 8.826, 11.845], [5.368, 9.921, 7.829], [6.768, 4.682, 12.528], [8.96, 9.233, 11.09], [9.419, 4.663, 10.918], [0.792, 3.009, 8.65], [7.914, 2.068, 6.376], [8.447, 5.785, 8.509], [2.76, 0.124, 5.635], [0.438, 2.083, 5.865], [8.859, 5.974, 10.112], [2.792, 8.955, 5.222], [2.012, 5.986, 12.859], [10.072, 7.064, 10.137], [0.794, 6.796, 13.603], [7.745, 6.557, 11.166], [1.123, 9.139, 10.545], [0.823, 3.657, 5.48], [4.902, 7.958, 11.244], [6.048, 1.025, 9.833], [0.252, 7.959, 12.614], [7.857, 2.543, 10.943], [1.5, 2.116, 11.331], [3.788, 9.513, 8.023], [1.086, 4.467, 7.931], [6.609, 2.054, 5.37], [2.963, 7.455, 6.053], [4.538, 7.086, 9.926], [4.731, 3.863, 5.745], [5.509, 2.402, 11.972], [4.302, 5.503, 9.59], [4.02, 1.155, 5.217], [2.706, 4.789, 12.016], [10.16, 5.893, 14.174], [6.173, 8.891, 10.875], [8.201, 5.135, 7.052], [9.337, 1.757, 5.622], [6.716, 5.608, 6.483], [10.388, 2.121, 11.574], [8.079, 3.522, 7.08], [2.84, 0.066, 7.254], [6.01, 0.874, 8.245], [5.373, 4.508, 10.309], [5.057, 2.26, 5.903], [9.622, 5.495, 6.282], [9.339, 3.056, 10.729], [6.655, 1.527, 11.233], [3.342, 8.028, 7.53], [1.396, 0.926, 5.175], [5.08, 5.308, 6.47], [2.572, 9.755, 10.9], [6.951, 6.35, 12.635], [7.493, 1.018, 7.566], [2.257, 0.687, 11.674], [4.181, 4.551, 12.687], [1.676, 6.366, 6.07], [2.905, 5.166, 10.429], [7.485, 9.274, 11.781], [9.785, 2.91, 9.2], [4.261, 6.503, 5.672], [3.448, 9.832, 9.573], [7.476, 8.262, 13.054], [0.707, 5.04, 6.419], [10.322, 8.342, 11.093], [0.707, 1.94, 7.447], [2.002, 3.357, 12.213], [5.08, 1.998, 7.516], [7.182, 0.322, 12.157], [9.074, 4.742, 23.286], [5.544, 0.013, 21.048], [7.293, 0.005, 19.077], [3.823, 2.155, 24.391], [7.323, 2.156, 24.393], [9.146, 2.23, 21.026], [5.572, 6.104, 24.766], [2.236, 9.13, 19.323], [2.128, 10.172, 21.137], [4.799, 7.913, 15.217], [2.078, 4.979, 21.154], [6.731, 8.129, 15.061], [0.319, 8.878, 23.01], [9.075, 3.3, 24.816], [3.822, 8.878, 23.007], [7.117, 6.231, 14.295], [1.988, 2.216, 20.882], [3.826, 6.156, 22.808], [6.758, 7.921, 19.556], [0.478, 3.626, 16.046], [7.317, 8.876, 23.008], [9.067, 9.99, 23.293], [7.32, 6.158, 22.808], [9.068, 0.856, 24.766], [3.643, 5.131, 19.062], [0.268, 6.179, 20.697], [5.57, 9.994, 23.296], [7.327, 3.628, 23.0], [2.072, 3.297, 24.809], [0.277, 0.969, 20.626], [2.472, 6.219, 16.628], [5.62, 4.145, 19.05], [9.062, 4.974, 21.198], [0.323, 6.158, 22.806], [5.575, 4.744, 23.285], [5.571, 0.859, 24.772], [0.319, 7.401, 24.396], [9.296, 7.389, 20.174], [3.821, 7.402, 24.396], [2.838, 3.639, 15.125], [9.067, 8.546, 24.82], [5.572, 5.413, 20.901], [9.058, 3.584, 19.541], [1.783, 7.424, 20.284], [7.512, 6.414, 20.588], [0.321, 2.154, 24.39], [2.07, 6.102, 24.762], [3.825, 3.626, 22.998], [2.071, 0.855, 24.763], [0.319, 0.907, 22.807], [4.109, 8.057, 19.684], [7.496, 1.039, 20.747], [7.317, 7.402, 24.397], [2.095, 8.677, 17.114], [2.007, 3.602, 19.347], [2.07, 9.989, 23.291], [5.553, 9.455, 19.186], [3.649, 6.308, 20.605], [3.686, 0.037, 19.046], [9.083, 10.244, 21.17], [6.984, 2.776, 19.838], [0.482, 10.036, 19.132], [3.828, 0.907, 22.809], [2.07, 8.545, 24.819], [3.696, 1.172, 20.733], [0.253, 2.401, 19.168], [7.318, 0.908, 22.81], [0.323, 3.627, 22.996], [5.568, 8.549, 24.825], [2.074, 4.741, 23.285], [9.071, 6.104, 24.764], [5.573, 3.302, 24.811], [4.428, 5.334, 15.44], [1.792, 1.424, 15.635], [8.383, 1.936, 16.548], [1.826, 2.935, 16.042], [8.575, 3.052, 17.614], [1.483, 7.736, 14.878], [2.432, 2.998, 17.494], [3.021, 10.026, 15.1], [6.023, 0.427, 16.107], [0.107, 7.145, 16.963], [8.948, 5.095, 15.958], [1.518, 7.356, 16.472], [6.957, 10.194, 15.144], [7.799, 7.564, 16.563], [6.783, 1.574, 16.825], [5.69, 4.479, 17.144], [8.949, 8.953, 18.196], [9.128, 0.668, 16.829], [7.592, 5.164, 19.072], [4.811, 0.994, 15.4], [0.289, 4.885, 19.175], [8.413, 2.655, 15.23], [5.538, 9.87, 17.145], [4.226, 2.762, 19.722]]}, "structure_after_r2SCAN": {"cell_angstrom": [10.5, 10.5, 30.0], "elements": "O O Si O O O O O O Si Si O Si Si Si O O O Si O O O Si O O O Si Si O O Si O O O Si O Si O O Si O O O O O Si O Si O Si Si O O Si Si Si O O O O O Si O O O O Si Si O O O O Hf O O Hf Hf O O Hf O O O Hf O O O O O O O O O Hf O O O Hf Hf O O Hf O Hf O O Hf O Hf O Hf O O O Hf O Hf Hf O O O O O Hf Hf O Hf Hf Hf Hf O O O O O O Hf O O O O Hf O O Ac O P P O O O Ac P O Ac P O O O O Ac O O O O O O O", "tags": "011110111000001011111011111000010110111000100010011000110110111011010101211221211111222112112222112221111222212121111222221121121111112211222222111111111111111111111111", "positions_angstrom": [[4.499, 5.243, 7.999], [1.836, 2.48, 9.757], [5.604, 4.095, 11.834], [5.43, 6.982, 12.357], [3.593, 8.847, 11.811], [5.368, 9.921, 7.829], [6.858, 4.779, 12.527], [9.0, 9.266, 11.005], [9.473, 4.708, 10.907], [0.792, 3.009, 8.65], [7.914, 2.068, 6.376], [8.447, 5.785, 8.509], [2.76, 0.124, 5.635], [0.438, 2.083, 5.865], [8.89, 6.005, 10.096], [2.792, 8.955, 5.222], [2.046, 6.001, 12.739], [10.112, 7.086, 10.077], [0.86, 6.836, 13.495], [7.776, 6.614, 11.117], [1.143, 9.193, 10.416], [0.823, 3.657, 5.48], [4.927, 7.99, 11.207], [6.058, 1.077, 9.823], [0.366, 8.041, 12.517], [7.901, 2.591, 10.921], [1.54, 2.129, 11.322], [3.788, 9.513, 8.023], [1.086, 4.467, 7.931], [6.609, 2.054, 5.37], [2.963, 7.455, 6.053], [4.546, 7.113, 9.897], [4.731, 3.863, 5.745], [5.593, 2.477, 11.97], [4.359, 5.516, 9.587], [4.02, 1.155, 5.217], [2.788, 4.785, 11.99], [10.168, 6.001, 14.036], [6.192, 8.929, 10.819], [8.201, 5.135, 7.052], [9.337, 1.757, 5.622], [6.716, 5.608, 6.483], [10.436, 2.178, 11.59], [8.079, 3.522, 7.08], [2.84, 0.066, 7.254], [6.01, 0.874, 8.245], [5.496, 4.578, 10.28], [5.057, 2.26, 5.903], [9.622, 5.495, 6.282], [9.385, 3.102, 10.745], [6.702, 1.577, 11.21], [3.342, 8.028, 7.53], [1.396, 0.926, 5.175], [5.08, 5.308, 6.47], [2.58, 9.77, 10.863], [7.008, 6.467, 12.624], [7.493, 1.018, 7.566], [2.271, 0.683, 11.668], [4.279, 4.629, 12.627], [1.676, 6.366, 6.07], [2.978, 5.119, 10.388], [7.528, 9.302, 11.7], [9.795, 2.925, 9.206], [4.261, 6.503, 5.672], [3.489, 9.876, 9.562], [7.537, 8.278, 12.971], [0.707, 5.04, 6.419], [10.367, 8.381, 11.01], [0.707, 1.94, 7.447], [2.125, 3.337, 12.18], [5.08, 1.998, 7.516], [7.233, 0.346, 12.085], [9.598, 4.948, 23.018], [6.051, 0.179, 20.81], [7.761, 0.207, 18.825], [4.346, 2.361, 24.123], [7.846, 2.362, 24.125], [9.675, 2.391, 20.728], [6.095, 6.31, 24.498], [2.732, 9.28, 19.037], [2.654, 10.333, 20.873], [4.905, 8.098, 15.122], [2.612, 5.149, 20.891], [6.855, 8.288, 15.04], [0.842, 9.084, 22.742], [9.599, 3.506, 24.547], [4.346, 9.083, 22.739], [7.102, 6.351, 14.294], [2.514, 2.375, 20.591], [4.35, 6.362, 22.539], [7.271, 8.09, 19.375], [0.718, 3.707, 15.967], [7.84, 9.082, 22.74], [9.59, 10.196, 23.025], [7.844, 6.364, 22.539], [9.591, 1.062, 24.497], [4.193, 5.295, 18.766], [0.783, 6.335, 20.423], [6.094, 10.2, 23.028], [7.85, 3.833, 22.731], [2.595, 3.503, 24.541], [0.803, 1.132, 20.351], [2.683, 6.256, 16.54], [6.14, 4.284, 18.791], [9.581, 5.116, 20.938], [0.846, 6.364, 22.538], [6.098, 4.95, 23.016], [6.094, 1.065, 24.504], [0.843, 7.607, 24.128], [9.806, 7.536, 19.944], [4.344, 7.608, 24.128], [2.973, 3.786, 14.812], [9.59, 8.752, 24.552], [6.094, 5.573, 20.64], [9.594, 3.719, 19.244], [2.293, 7.571, 19.992], [8.045, 6.549, 20.313], [0.844, 2.36, 24.122], [2.594, 6.308, 24.494], [4.348, 3.832, 22.729], [2.594, 1.061, 24.495], [0.842, 1.113, 22.538], [4.607, 8.206, 19.42], [8.001, 1.219, 20.485], [7.84, 7.607, 24.129], [2.33, 8.728, 16.909], [2.517, 3.756, 19.048], [2.594, 10.195, 23.023], [6.064, 9.593, 18.958], [4.168, 6.459, 20.315], [4.204, 0.174, 18.77], [9.596, 10.425, 20.916], [7.47, 2.983, 19.687], [0.999, 10.222, 18.881], [4.352, 1.113, 22.54], [2.594, 8.751, 24.55], [4.212, 1.323, 20.444], [0.778, 2.542, 18.875], [7.841, 1.113, 22.541], [0.846, 3.833, 22.727], [6.091, 8.754, 24.557], [2.598, 4.947, 23.016], [9.594, 6.31, 24.496], [6.097, 3.508, 24.542], [4.642, 5.392, 15.333], [2.046, 1.541, 15.457], [8.691, 2.008, 16.267], [2.067, 3.058, 15.815], [8.931, 2.996, 17.443], [1.656, 7.717, 14.738], [2.875, 3.194, 17.188], [3.165, 10.066, 14.808], [6.307, 0.498, 15.872], [0.332, 7.192, 16.844], [8.964, 5.235, 15.906], [1.735, 7.38, 16.329], [7.118, 10.34, 14.759], [8.062, 7.716, 16.431], [7.082, 1.656, 16.549], [6.264, 4.593, 16.885], [9.426, 9.121, 17.932], [9.425, 0.71, 16.41], [8.15, 5.326, 18.757], [4.963, 0.996, 15.415], [0.805, 5.022, 18.935], [8.665, 2.807, 15.005], [6.128, 9.828, 16.904], [4.732, 2.9, 19.411]]}, "run_times": ["melt and quench of 2 cells with the learned potential PET-MAD, 64 runs (168 atoms): 2,144 to 7,727 s each on 4 vCPUs (AMD EPYC, Intel Xeon).", "r²SCAN relaxation, 127 runs (168 atoms): 392 to 2,006 s each on 16 vCPUs (AMD EPYC, Intel Xeon).", "HSE06 single point, 4 runs (168 atoms): 931 to 1,715 s each on 16 vCPUs (AMD EPYC, Intel Xeon)."]}